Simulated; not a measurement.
{"formula": "LaAgO3", "space_group": "Pbcm", "property": "relaxed structure and formation energy", "method": {"name": "r²SCAN", "program": "dft", "known_error": "On oxides and halides in our tests, it missed measured formation enthalpies by 0.07 eV per atom and volumes by 1% on average. Its competing phases and elements may have used any of our builds. Put on one zero, their energies agreed within 0.13 meV per atom in nine of ten, but about one magnetic run in fifty ended in another state."}, "notes": ["A learned potential took the relaxation's first steps, and DFT finished it. No distortion of lower symmetry was looked for, except any that an order of spins or orbitals brings, so the crystal may be unstable against one.", "The hull is built from a list of measured and predicted phases of these elements, in the same method. Most of those were relaxed by a learned potential and then loosely by DFT, which in a few left the potential's cell as it was.", "In our tests the cohesive energies of 22 transition metals missed by 0.4 eV per atom on average, and a compound carries its elements' errors in proportion.", "A label such as O1 counts that element's sites, in the structure's order.", "The formation energy is relative to fcc Ag, double hcp La and O₂ molecules.", "In our tests on oxides and fluorides of Cu or Ag that is beyond divalent, the gap in r²SCAN was typically 45 to 65% narrower than HSE06's, which may itself be too wide."], "caution": "Some of these results are doubtful; see the notes after them.", "structure": {"cell": {"a": 4.018, "b": 13.094, "c": 5.7}, "sites": [["Ag", "4d", 0.0773, 0.1721, 0.25], ["La", "4d", 0.2623, 0.9182, 0.25], ["O", "4c", 0.8305, 0.25, 0], ["O", "8e", 0.255, 0.0796, 0.0068]], "relaxed_in": "r²SCAN", "before_relaxation": {"source": "a calculated one from the Open Quantum Materials Database", "space_group": "Pbcm", "cell": {"a": 3.992, "b": 13.093, "c": 5.718}, "sites": [["Ag", "4d", 0.0774, 0.1725, 0.25], ["La", "4d", 0.26, 0.9188, 0.25], ["O", "4c", 0.8194, 0.25, 0], ["O", "8e", 0.2584, 0.0784, 0.0045]]}}, "values": {"formation_energy_eV_per_atom": -1.993, "energy_above_hull_meV_per_atom": 0, "cohesive_energy_eV_per_atom": 5.06, "band_gap_eV": 1.55, "gap_is_direct": true, "least_direct_gap_eV": 1.55, "density_g_per_cm3": 6.53, "volume_Å3_per_atom": 14.99, "magnetic_order": "none", "dimensions_of_bonding": 3, "is_polar": false, "nearest_neighbours_Å": {"Ag–O": 1.98, "La–O": 2.43}, "neighbours": {"Ag": "4 O (2 at 1.98 and 2 at 2.01 Å) [AgO₄ square]", "La": "8 O at 2.43 to 2.65 Å [LaO₈ cube]", "O1": "2 Ag at 2.01 Å (121° apart) and 2 La at 2.65 Å", "O2": "1 Ag at 1.98 Å and 3 La (1 at 2.43, 1 at 2.53 and 1 at 2.54 Å)"}, "shortest_distances_of_other_pairs_Å": {"Ag–La": 3.37, "Ag–Ag": 3.5}, "lowest_mixture_of_other_formulas": [{"formula": "LaAg2O4", "space_group": "C2/c", "share_of_atoms": 0.7, "formation_energy_eV_per_atom": -1.489, "structure_is_by_analogy": true}, {"formula": "La2O2(O2)", "space_group": "C2/m", "share_of_atoms": 0.3, "formation_energy_eV_per_atom": -3.141, "structure_is_by_analogy": true}], "energy_above_that_mixture_meV_per_atom": -8}, "notes_on_the_results": {"notes": ["Through its 4 O, Ag shares edges with 4 La, and corners with 2 Ag (Ag–O–Ag 121°) and 2 La. Through its 8 O, La shares edges with 4 Ag and 6 La, and corners with 2 Ag and 2 La.", "Learned potentials relaxed some other structures of this formula and put them higher, and DFT didn't calculate them, so one may still be lower. The nearest are in space groups Pnma and P6_3/mmc, and are estimated to lie about 50 and 105 meV per atom higher.", "The relaxed crystal is itself among the listed phases, one built by analogy with a form of LaAuO₃.", "No moments survive from a start with parallel spins.", "The band gap is direct, at a point near k = (0, 0, 0.32). Here k is in the reciprocal axes of the conventional cell."]}, "run_times": {"relaxation_and_ground_state": ["The learned potential PET-MAD, first guess at the structure, which DFT may not use (20 atoms): 14 s on 4 vCPUs (AMD EPYC).", "r²SCAN single point, 2 runs (20 atoms): 22 s (32 k-points, spin-polarised) and 27 s (140 k-points) on 4 vCPUs (AMD EPYC).", "r²SCAN relaxation (20 atoms, 32 k-points, 5 steps): 23 s on 4 vCPUs (AMD EPYC).", "r²SCAN single point with band energies (20 atoms, 32 k-points, bands at 59 k-points): 12 s on 16 vCPUs (AMD EPYC).", "r²SCAN single point with band energies, 2 runs (20 atoms, 32 k-points): 11 s (bands at 7 k-points) and 13 s (bands at 9 k-points) on 4 vCPUs (AMD EPYC).", "Together these used 11 vCPU-minutes."]}}